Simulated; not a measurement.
{"formula": "Cs2Mg2Te3", "space_group": "C2/m", "property": "electric field gradients and quadrupole couplings", "method": {"name": "r²SCAN+rVV10", "program": "dft", "known_error": "In our tests on 74 crystals, 83 quadrupole couplings of various elements lay typically 10% from the measured ones, and within 25% four times in five, though small ones can be far off."}, "notes": ["The gradients are for atoms at rest. Vzz is the tensor's principal value of largest size. A coupling is the size of eQVzz/h, for the isotope's tabulated quadrupole moment Q (Stone, IAEA, INDC(NDS)-0833, 2021). A site's number counts its element's sites in the structure's order.", "Spin–orbit coupling is left out, which can move the gradients at and beside Te. In our tests it moved some heavy elements' by next to nothing, and Bi's in Bi₂Se₃ by over half.", "The remaining notes are on the crystal's structure and ground state.", "The gap in r²SCAN+rVV10 is typically 20 to 30% too narrow, by our tests."], "structure": {"cell": {"a": 15.308, "b": 4.654, "c": 9.398, "beta": 123.26}, "sites": [["Cs", "4i", 0.4349, 0, 0.6495], ["Mg", "4i", 0.1951, 0, 0.0672], ["Te", "2a", 0, 0, 0], ["Te", "4i", 0.1881, 0, 0.7571]], "relaxed_in": "r²SCAN+rVV10", "starting_structure": "a calculated one from the Alexandria database"}, "values": {"sites": {"Cs": {"Vzz_1e21_V_per_m2": 7.36, "asymmetry": 0.67, "isotope": "133Cs", "quadrupole_coupling_size_MHz": 0.611, "highest_NQR_line_MHz": 0.125}, "Mg": {"Vzz_1e21_V_per_m2": -0.5, "asymmetry": 0.74, "Vzz_axis": "towards a neighbouring Te", "isotope": "25Mg", "quadrupole_coupling_size_MHz": 2.41, "highest_NQR_line_MHz": 0.665}, "Te1": {"Vzz_1e21_V_per_m2": 21.9, "asymmetry": 0.48}, "Te2": {"Vzz_1e21_V_per_m2": -10.0, "asymmetry": 0.44}}}, "ground_state": {"method": "r²SCAN+rVV10", "program": "dft", "energy_above_hull_meV_per_atom": 37, "magnetic_order": "none"}, "run_times": {"this_property": ["r²SCAN+rVV10 single point with electric field gradients (7 atoms, 144 k-points): 27 s on 4 vCPUs (Intel Xeon)."]}}